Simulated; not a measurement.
{"property": "core-level binding energies and their shifts (XPS)", "surface": "bare Si(100), with buckled dimers (p(2×2))", "species": "What this step leaves on the surface.", "step": "Dissociative adsorption, on bare Si(100), with buckled dimers (p(2×2)): MoO₂Cl₂ dissociates at its bond to Cl", "equation": "MoO₂Cl₂ → MoO₂Cl* + Cl*", "notation": "A star marks what is bound to the surface.", "molecules": ["MoO₂Cl₂, dichlorodioxomolybdenum"], "structure_from": "r²SCAN+rVV10 in our DFT code relaxed it, after a search with a learned potential. Nothing here shows that the step occurs, and the product may have lower forms.", "series": ["Core levels after a step on several surfaces: MoO₂Cl₂ dissociates at its bond to Cl, changing the surface", "Core levels after a step on bare Si(100), with buckled dimers (p(2×2)): a precursor of Mo dissociates at its bond to Cl, changing the rest of the precursor", "Core levels after a step on bare Si(100), with buckled dimers (p(2×2)): MoO₂Cl₂ loses one Cl after another, the first as it arrives from the gas, changing the number of ligands already lost"], "slab": "The slab was cut from the bulk crystal, with 7 atomic layers and an H-capped back. The lowest 2 layers and their H are held. Here its cell has 56 Si, 16 H, Mo, 2 O and 2 Cl in all, on 1.18 nm², which makes 0.85 of the added species per nm². The p(2×2) buckling stands in for the real face's closely related c(4×2).", "definition": "A binding energy is the energy that takes one electron out of that atom's core shell, with the other electrons relaxed and the nuclei held, as in the main line of an X-ray photoelectron spectrum (XPS). It counts from the clean face's vacuum level, with the substrate's own lines held where they are on the clean face, as spectra are aligned in practice. A measured spectrum counts from the sample's Fermi level, and so lies several eV lower, so it's the distances between the lines here, the substrate's included, that compare with one. A shift is this line less the other, so that a positive one is a higher binding energy. Its initial-state part is the change in the depth of the shell's Kohn–Sham level without a hole, and its final-state part is the rest, which is negative where the hole is better screened. Satellites, multiplets and vibrations are left out.", "method": "Plane-wave PAW DFT in VASP 6.6.1, in r²SCAN, HSE06 and PBEsol, all on that one structure, with a cutoff of 450 eV, real-space projectors, Gaussian smearing of 0.05 eV, a shifted 2×2 mesh, and the Coulomb kernel cut off across the vacuum. The PAW files are Si_GW, H, Mo_sv, O and Cl_GW. Each energy is the difference of two self-consistent total energies, with and without the hole (ΔSCF). The hole is spherical and has no spin, and the rest of the core is frozen. The runs are spin-polarised, with the total moment held at 0 μB. The electron leaves the slab. Our own classical correction turns the thin slab, with a hole in every cell, into a thick solid with one hole. It treats the hole as a charge in a layered dielectric (after Komsa and Pasquarello, Phys. Rev. Lett. 110, 095505, 2013), whose permittivity is the slab's own answer to a field in r²SCAN. With a hole the bands' fillings are held, with few or no empty bands, so VASP's warnings of too few bands and of their order are expected. The energy is minimised until a step gains under 3 meV, or for at most 21 steps (twice, if those still gain over 30), in PBEsol from the ground state's orbitals, and then in each other functional from the last one's. That aims at the state which grows out of the ground state, though where the hole pulls an empty level down, electrons can drift into it. HSE06 took one point of that mesh, plus r²SCAN's change from there to the whole mesh. Charges are Bader's, from critic2, and count the hole's own. They're only a rough guide to a shift, since a hole makes its atom's basin swell, and the border between two atoms of one element moves easily. So a species' gain of Bader electrons overstates what the hole draws from the slab, most of all where its atom is bonded to the surface. A bond here is a distance within about 0.4 Å of the sum of two covalent radii.", "scale": "", "known_errors": "Our lab check was on bare and ended faces of Si, Ge, diamond and SiC, small organic molecules on Si and Ge, and bare III–V faces. r²SCAN missed 31 measured shifts between two lines of one element in one sample by 0.12 eV on average, or 25% of their mean size (HSE06 by 0.12 eV and PBEsol by 0.14 eV), and by 0.6 at most, and had the right sign in 24 of the 25 of 0.2 eV or more. It missed 6 distances between lines of unlike elements by 0.17 eV on average, or 0.06% (HSE06 by 0.16 eV and PBEsol by 0.24 eV), and by 0.3 at most. In a change of those from one species or surface to another it missed by 0.23 eV, or 25% of the changes' mean size. That met our own marks. It had no case like this one, with such a species on this sort of substrate, so these values' errors may be larger. A transition metal's own line in a compound is less sure: r²SCAN missed 6 measured shifts of Ti, Cr, Fe and Co between gases by 0.45 eV on average, or 18% (HSE06 by 0.30 eV). The scale of Mo is set in a metallic crystal, and carries over to other materials less well. On such scales r²SCAN's binding energies of gases were off from measurements by -0.1 to +0.1 eV for Sn, -1.2 to -0.3 eV for Ti, -1.1 to -0.3 eV for Cr, +0.3 to +0.4 eV for Fe and +0.2 to +0.9 eV for Co (at most 0.3%), and no other element was tested. A distance between such a line and another element's has that error too, and shifts between like compounds should be surer. On the molecules by which we chose the PAW files, r²SCAN's shifts differed on average from those of all-electron PySCF, whose whole core relaxes, by 0.17 eV for Mo (3%; 4 molecules; 0.04 eV in the final-state part alone), 0.09 eV for Cl (3%; 7 molecules; 0.03 eV in the final-state part alone), 0.03 eV for O (2%; 8 molecules; 0.05 eV in the final-state part alone) and 0.18 eV for Si (7%; 6 molecules; 0.11 eV in the final-state part alone). In tests on a few insulators and semiconductors, a line moved by 0.03 eV on average and 0.16 at most with the holes twice as far apart, at the same coverage (21 holes, in PBEsol); by 0.03 eV on average and 0.10 at most with a thicker slab (9 holes, in PBEsol); by 0.01 eV on average and 0.08 at most with a finer k-mesh (15 holes, in PBEsol); by 0.03 eV on average and 0.13 at most with a cutoff of 600 eV and exact projectors (9 holes, in r²SCAN). No shift of a surface species from a free molecule was checked against measurements, and such a one also has the error of the face's vacuum level. The lines are for this coverage, and include the field of the species in the other cells. In three PBEsol tests outside metals, a quarter of the coverage moved a line by 0.14 to 0.37 eV, or 14 to 27% of the species' change to the vacuum level. A line also depends on its structure: bonds 0.02 Å shorter moved one molecule's Hf 4f by 0.22 eV.", "substrate": {"about": "Its own lines are of a hole on one atom near the clean slab's middle, which is only 4 Å under its outermost atoms, moved by their initial-state shifts to the mean of that element's atoms there.", "binding_energy_eV": {"Si 2p3/2": {"r²SCAN": 104.24, "HSE06": 104.29, "PBEsol": 104.34}}, "standard_deviation_of_those_atoms'_levels_in_r²SCAN_eV": {"Si": 0.17}, "electronic_permittivity_in_the_slab's_middle_in_r²SCAN": 12.5, "change_of_the_vacuum_level_from_the_clean_face's_in_r²SCAN_eV": 0.31}, "lines": [{"line": "Mo 3d5/2", "atom": "Mo1", "which_is": "Mo in ClMoO2, bonded to 2 O and Cl, and to Si of the surface", "atoms_like_it_with_itself": 1, "bond_lengths_ang": {"O": [1.66, 1.91], "Cl": [2.29], "surface Si": [2.5]}, "height_over_the_clean_face's_outermost_heavy_atom_ang": 1.6, "doubt": "Its energy was slow to settle, probably as electrons drifted into a level that the hole pulls down. So every functional's value may include some or all of that transfer, and a measured line may be split, or lie higher. The atom has a moment, so its measured line is split by the hole's spin, and this is only about the mean of those parts. In r²SCAN and HSE06 the moments change much with the hole, so that value may include a change of magnetic state.", "binding_energy_eV": {"r²SCAN": 234.89, "HSE06": 235.09, "PBEsol": 234.5}, "shifts": [{"from": "free MoO2Cl2's Mo bonded to 2 O and 2 Cl", "eV": {"r²SCAN": -4.72, "HSE06": -5.18, "PBEsol": -4.64}, "initial-state_part_in_r²SCAN_eV": -1.45, "final-state_part_in_r²SCAN_eV": -3.27}], "in_r²SCAN": {"bader_charge_without_and_with_the_hole_e": [1.79, 1.4], "species'_gain_of_bader_electrons_with_the_hole": 0.95, "moment_without_and_with_the_hole_muB": [-0.75], "correction_for_the_hole's_images_already_included_eV": 2.35}}, {"line": "Cl 2p3/2", "atom": "Cl2", "which_is": "Cl, bonded to Si of the surface", "atoms_like_it_with_itself": 1, "bond_lengths_ang": {"surface Si": [2.07]}, "height_over_the_clean_face's_outermost_heavy_atom_ang": 1.6, "binding_energy_eV": {"r²SCAN": 204.0, "HSE06": 203.94, "PBEsol": 203.92}, "shifts": [{"from": "free MoO2Cl2's Cl bonded to Mo", "eV": {"r²SCAN": -2.55, "HSE06": -2.65, "PBEsol": -2.65}, "initial-state_part_in_r²SCAN_eV": -0.81, "final-state_part_in_r²SCAN_eV": -1.74}], "in_r²SCAN": {"bader_charge_without_and_with_the_hole_e": [-0.76, -0.02], "species'_gain_of_bader_electrons_with_the_hole": 0.19, "correction_for_the_hole's_images_already_included_eV": 2.59}}, {"line": "O 1s", "atom": "O3", "which_is": "O in ClMoO2, bonded to Mo, and to Si of the surface", "atoms_like_it_with_itself": 1, "bond_lengths_ang": {"Mo": [1.91], "surface Si": [1.67]}, "height_over_the_clean_face's_outermost_heavy_atom_ang": 1.2, "binding_energy_eV": {"r²SCAN": 535.83, "HSE06": 535.76, "PBEsol": 535.85}, "shifts": [{"from": "free MoO2Cl2's O bonded to Mo", "eV": {"r²SCAN": -2.56, "HSE06": -2.68, "PBEsol": -2.62}, "initial-state_part_in_r²SCAN_eV": -0.73, "final-state_part_in_r²SCAN_eV": -1.83}], "in_r²SCAN": {"bader_charge_without_and_with_the_hole_e": [-1.35, -0.84], "species'_gain_of_bader_electrons_with_the_hole": 0.43, "correction_for_the_hole's_images_already_included_eV": 2.49}}, {"line": "Cl 2p3/2", "atom": "Cl4", "which_is": "Cl in ClMoO2, bonded to Mo", "atoms_like_it_with_itself": 1, "bond_lengths_ang": {"Mo": [2.29]}, "height_over_the_clean_face's_outermost_heavy_atom_ang": 1.4, "doubt": "Its energy was slow to settle, probably as electrons drifted into a level that the hole pulls down. So every functional's value may include some or all of that transfer, and a measured line may be split, or lie higher. ", "binding_energy_eV": {"r²SCAN": 203.9, "HSE06": 203.93, "PBEsol": 203.81}, "shifts": [{"from": "free MoO2Cl2's Cl bonded to Mo", "eV": {"r²SCAN": -2.64, "HSE06": -2.66, "PBEsol": -2.76}, "initial-state_part_in_r²SCAN_eV": -0.55, "final-state_part_in_r²SCAN_eV": -2.09}], "in_r²SCAN": {"bader_charge_without_and_with_the_hole_e": [-0.56, 0.04], "species'_gain_of_bader_electrons_with_the_hole": 0.38, "correction_for_the_hole's_images_already_included_eV": 2.57}}, {"line": "O 1s", "atom": "O5", "which_is": "O in ClMoO2, bonded to Mo", "atoms_like_it_with_itself": 1, "bond_lengths_ang": {"Mo": [1.66]}, "height_over_the_clean_face's_outermost_heavy_atom_ang": 3.0, "doubt": "Its energy was slow to settle, probably as electrons drifted into a level that the hole pulls down. So every functional's value may include some or all of that transfer, and a measured line may be split, or lie higher. ", "binding_energy_eV": {"r²SCAN": 535.75, "HSE06": 535.76, "PBEsol": 535.76}, "shifts": [{"from": "free MoO2Cl2's O bonded to Mo", "eV": {"r²SCAN": -2.64, "HSE06": -2.68, "PBEsol": -2.71}, "initial-state_part_in_r²SCAN_eV": -0.25, "final-state_part_in_r²SCAN_eV": -2.39}], "in_r²SCAN": {"bader_charge_without_and_with_the_hole_e": [-0.76, -0.51], "species'_gain_of_bader_electrons_with_the_hole": 0.63, "correction_for_the_hole's_images_already_included_eV": 2.55}}, {"line": "Si 2p3/2", "atom": "Si6", "which_is": "surface Si bonded to 3 Si, and to O of the species", "atoms_like_it_with_itself": 1, "bond_lengths_ang": {"Si": [2.35, 2.38, 2.4], "species O": [1.67]}, "height_over_the_clean_face's_outermost_heavy_atom_ang": -0.3, "binding_energy_eV": {"r²SCAN": 105.07, "HSE06": 105.13, "PBEsol": 105.06}, "shifts": [{"from": "the substrate's own line", "eV": {"r²SCAN": 0.83, "HSE06": 0.84, "PBEsol": 0.72}, "initial-state_part_in_r²SCAN_eV": 0.6, "final-state_part_in_r²SCAN_eV": 0.23}], "in_r²SCAN": {"bader_charge_without_and_with_the_hole_e": [0.85, -0.23], "correction_for_the_hole's_images_already_included_eV": 2.34}}, {"line": "Si 2p3/2", "atom": "Si7", "which_is": "surface Si bonded to 3 Si, and to Mo of the species", "atoms_like_it_with_itself": 1, "bond_lengths_ang": {"Si": [2.37, 2.38, 2.41], "species Mo": [2.5]}, "height_over_the_clean_face's_outermost_heavy_atom_ang": -0.3, "binding_energy_eV": {"r²SCAN": 104.29, "HSE06": 104.4, "PBEsol": 104.38}, "shifts": [{"from": "the substrate's own line", "eV": {"r²SCAN": 0.04, "HSE06": 0.11, "PBEsol": 0.04}, "initial-state_part_in_r²SCAN_eV": 0.03, "final-state_part_in_r²SCAN_eV": 0.01}], "in_r²SCAN": {"bader_charge_without_and_with_the_hole_e": [0.06, -1.18], "correction_for_the_hole's_images_already_included_eV": 2.4}}, {"line": "Si 2p3/2", "atom": "Si8", "which_is": "surface Si bonded to 3 Si, and to Cl of the species", "atoms_like_it_with_itself": 1, "bond_lengths_ang": {"Si": [2.35, 2.36, 2.41], "species Cl": [2.07]}, "height_over_the_clean_face's_outermost_heavy_atom_ang": -0.3, "binding_energy_eV": {"r²SCAN": 105.09, "HSE06": 105.16, "PBEsol": 105.1}, "shifts": [{"from": "the substrate's own line", "eV": {"r²SCAN": 0.85, "HSE06": 0.87, "PBEsol": 0.76}, "initial-state_part_in_r²SCAN_eV": 0.65, "final-state_part_in_r²SCAN_eV": 0.2}], "in_r²SCAN": {"bader_charge_without_and_with_the_hole_e": [0.65, -0.52], "correction_for_the_hole's_images_already_included_eV": 2.39}}], "agreement_of_the_functionals": {"shifts_whose_sign_they_agree_on": 7, "shifts_whose_sign_they_disagree_on": 0, "other_shifts_within_0.1_eV_of_zero_in_one_or_more": 1, "their_mean_span": "0.16 eV, or 7% of the shifts' mean size"}, "clean_face's_top_atoms'_binding_energies_in_r²SCAN_eV": ["Si bonded to 3 Si, 0.0 Å deep: 103.74", "Si bonded to 4 Si, 1.5 Å deep: 104.27", "Si bonded to 3 Si, 0.7 Å deep: 104.46"], "structure": {"about": "In Å, with z along the outward normal. The atoms with lines are numbered, and the rest of the species and the slab's nearest atoms follow.", "cell_ang": [[10.872, 0.0, 0.0], [0.0, 10.872, 0.0], [0.0, 0.0, 23.0]], "atoms": ["Mo1 0.00 0.00 0.00", "Cl2 3.86 -1.90 -0.01", "O3 -1.08 -1.52 -0.40", "Cl4 -0.98 2.06 -0.18", "O5 0.98 -0.10 1.34", "Si6 -1.06 -2.22 -1.92", "Si7 1.61 0.33 -1.88", "Si8 3.37 -1.32 -1.94", "Si -0.14 -0.51 -3.27", "Si 2.43 -3.09 -3.16", "Si 5.16 -0.30 -3.08", "Si 2.49 2.18 -3.06", "Si -2.92 -3.24 -2.99", "Si 0.61 -3.95 -1.96", "Si -2.33 -6.52 -2.33", "Si -1.61 -4.45 -4.55", "Si 3.83 0.91 -4.59", "Si 1.16 -1.82 -4.68"]}, "run_times": ["the ground state of a slab in VASP, in PBEsol and then r²SCAN, with its answer to a field (77 atoms): 861 s on 16 vCPUs (AMD EPYC).", "the ground state of a slab in VASP, in PBEsol and then r²SCAN and then HSE06 (77 atoms): 982 s on 16 vCPUs (AMD EPYC).", "a core hole of a slab in VASP, in PBEsol and then r²SCAN, 8 runs (77 atoms): 516 to 836 s each on 16 vCPUs (AMD EPYC, Intel Xeon).", "a core hole of a slab in VASP, in PBEsol and then r²SCAN and then HSE06, 8 runs (77 atoms): 550 to 1,434 s each on 16 vCPUs (AMD EPYC, Intel Xeon)."]}